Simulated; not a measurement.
{"formula": "NaY3F10", "space_group": "Fm-3m", "property": "spin–orbit splittings at the band edges", "method": {"name": "r²SCAN with spin–orbit coupling", "program": "dft", "known_error": "In our tests on 11 semiconductors with no atom heavier than tellurium, r²SCAN's split-off energies were typically 5% under the measured ones (in Carrier and Wei, arXiv:cond-mat/0403409), while its gaps are usually too narrow, and its spin splittings have had only one test against measurement (Sakano et al., arXiv:1205.3005)."}, "notes": ["The bands, and so the gap, were made self-consistent with spin–orbit coupling, with no atom moved.", "The crystal has an inversion, which with time reversal keeps every level twofold, so no band's spins are split.", "The remaining notes are on the crystal's structure and ground state.", "The gap of a halide in r²SCAN is typically 25 to 35% too narrow, by our tests."], "values": {"r²SCAN_gap_without_the_coupling_eV": 7.25, "r²SCAN_gap_with_the_coupling_eV": 7.25, "valence_top_at": "Γ", "conduction_bottom_at": "Γ", "valence_spin_splitting_meV": 0, "valence_spin_splitting_coefficient_α_eV_Å": 0, "conduction_spin_splitting_meV": 0, "conduction_spin_splitting_coefficient_α_eV_Å": 0}, "structure": {"cell": {"a": 11.485}, "sites": [["Na", "8c", 0.25, 0.25, 0.25], ["Y", "24e", 0.2597, 0, 0], ["F", "32f", 0.386, 0.386, 0.386], ["F", "48h", 0, 0.1662, 0.1662]], "relaxed_in": "r²SCAN", "starting_structure": "a guess, made by putting other elements into another crystal's structure, and relaxing or resizing it with learned potentials"}, "ground_state": {"method": "r²SCAN", "program": "dft", "energy_above_hull_meV_per_atom": 44, "magnetic_order": "none"}, "notes_on_the_results": {"notes": ["Without the coupling, the valence edge at Γ is a threefold level. With it, the second pair of levels there lies under 1 meV lower than the first, and the third 20 meV lower. The closest fit to one threefold level has a split-off energy of 20 meV. That doesn't count as a value, since without the coupling another level lies only 59 meV beyond it, and may be among those pairs.", "Without the coupling, the conduction edge isn't a threefold level that lies clear of the other bands, so it gets no split-off energy."]}, "run_times": {"this_property": ["r²SCAN+SOC single point with band energies (28 atoms, 3×3×3 k-mesh, with a search for the band edges over many further k-points): 13 s on 16 vCPUs (Intel Xeon)."]}}